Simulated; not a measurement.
{"formula": "C16H13N3", "space_group": "P-1", "property": "band gap under pressure", "method": {"name": "r²SCAN+rVV10, from cells of slightly less and more volume with the shape and atoms relaxed, at 0 K", "program": "dft", "known_error": "In our tests of r²SCAN on nine mostly stiff crystals without moments, the gap's dE/d ln V was on average 1.0 eV from the measured one and its dE/dP 7 meV per GPa, though a soft crystal's error per GPa can be many times that."}, "notes": ["Its molecules, chains or layers are only weakly bound to one another, so the modulus, and any slope per GPa, is rough.", "The remaining notes are on the crystal's structure and ground state.", "In a crystal of molecules, the gap in r²SCAN+rVV10 was typically 35 to 45% narrower than by G₀W₀ in our tests."], "caution": "Some of these results are doubtful; see the notes after them.", "structure": {"cell": {"a": 7.391, "b": 8.18, "c": 10.537, "alpha": 91.5, "beta": 72.72, "gamma": 73.56}, "sites": [["C", "2i", 0.0226, 0.0814, 0.2192], ["C", "2i", 0.0347, 0.9397, 0.3076], ["C", "2i", 0.1138, 0.7577, 0.728], ["C", "2i", 0.1, 0.7597, 0.2329], ["C", "2i", 0.1404, 0.6174, 0.8031], ["C", "2i", 0.1583, 0.0384, 0.0879], ["C", "2i", 0.2389, 0.7255, 0.5931], ["C", "2i", 0.2256, 0.3277, 0.4347], ["C", "2i", 0.2859, 0.8716, 0.0374], ["C", "2i", 0.2925, 0.7234, 0.116], ["C", "2i", 0.3328, 0.0496, 0.8767], ["C", "2i", 0.3806, 0.2023, 0.322], ["C", "2i", 0.3968, 0.8769, 0.904], ["C", "2i", 0.41, 0.0977, 0.7507], ["C", "2i", 0.4496, 0.0295, 0.3456], ["C", "2i", 0.4577, 0.2487, 0.197], ["H", "2i", -0.0177, 0.7442, 0.1957], ["H", "2i", 0.1093, 0.0369, 0.6153], ["H", "2i", 0.0932, 0.2859, 0.4716], ["H", "2i", 0.1188, 0.6668, 0.3039], ["H", "2i", 0.1412, 0.9475, 0.3594], ["H", "2i", 0.1276, 0.2733, 0.9959], ["H", "2i", 0.1811, 0.4551, 0.4043], ["H", "2i", 0.2817, 0.3389, 0.5187], ["H", "2i", 0.3153, 0.6077, 0.0511], ["H", "2i", 0.3647, 0.2288, 0.7291], ["H", "2i", 0.388, -0.0051, 0.4442], ["H", "2i", 0.4206, 0.6987, 0.1532], ["H", "2i", 0.4083, 0.3808, 0.1772], ["N", "2i", 0.1628, 0.5033, 0.866], ["N", "2i", 0.1904, 0.145, 0.9887], ["N", "2i", 0.338, 0.6974, 0.4817]], "relaxed_in": "r²SCAN+rVV10", "starting_structure": "a measured one from the Crystallography Open Database"}, "values": {"gap_slope_with_pressure_meV_per_GPa": -65.8, "gap_slope_with_log_volume_eV": 0.8, "least_direct_gap_slope_with_log_volume_eV": 0.73, "hydrostatic_bulk_modulus_GPa": 12.1}, "ground_state": {"method": "r²SCAN+rVV10", "program": "dft", "energy_above_hull_meV_per_atom": 202, "band_gap_eV": 2.1, "magnetic_order": "none"}, "notes_on_the_results": {"notes": ["With 2% less and more volume (steps of 0.02 in ln V), and the shape and atoms relaxed, the pressure changes by +0.26 and −0.22 GPa, which is a bulk modulus of 12.1 GPa. Each 1% of volume changes a by 0.40%, b by 0.30% and c by 0.40%, and the angles too.", "The r²SCAN+rVV10 gap changes by −16 meV when squeezed and by +16 meV when stretched, so dE/d ln V is 0.80 eV and dE/dP is −65.8 meV per GPa.", "The least direct gap changes by −15 meV when squeezed and by +14 meV when stretched, so its dE/d ln V is 0.73 eV and its dE/dP is −60.2 meV per GPa.", "A slope of under 1 eV in the volume is within the method's error, so even its sign is unsure.", "The remaining notes are on the crystal's structure and ground state.", "Its volume ends 8% smaller than in the measured structure from which it began. The calculation leaves out thermal and zero-point expansion."]}, "run_times": {"this_property": ["r²SCAN+rVV10 relaxation in a fixed cell, 11 runs (64 atoms, 75 k-points): from 34 s (1 step) to 3.2 min (12 steps) on 16 vCPUs, summing to 20 min.", "r²SCAN+rVV10 single point with band energies, 3 runs (64 atoms, 18 k-points, bands at 41 k-points): 16 to 27 s each on 16 vCPUs (Intel Xeon), summing to 62 s.", "Together these used 5.5 vCPU-hours."]}}